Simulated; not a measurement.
{"formula": "RbNbOBr4", "space_group": "C2", "property": "Bader charges", "method": {"name": "r²SCAN+rVV10, with Bader's analysis of the density", "program": "our DFT code", "known_error": "In our tests on over 100 crystals, our DFT code's and VASP's mean charges of an element differed by 0.01 e in the median, and by about 0.3 e at most, in perchlorates, where our DFT code's match a calculation with all the electrons."}, "notes": ["A Bader charge is not an oxidation state: in a salt it's usually smaller, and in an alloy it also counts how the atoms share the space.", "Our own script averages the atoms' charges, and gives any maximum of the density on a bond between two like atoms of a non-metal or metalloid to those atoms.", "The remaining notes are on the crystal's structure and ground state.", "The gap of a halide in r²SCAN+rVV10 is typically 25 to 35% too narrow, by our tests."], "structure": {"cell": {"a": 13.089, "b": 4.034, "c": 7.834, "beta": 108.17}, "sites": [["Rb", "2a", 0, 0, 0], ["Nb", "2b", 0, 0.568, 0.5], ["O", "2b", 0, 0.0032, 0.5], ["Br", "4c", 0.142, 0.4947, 0.343], ["Br", "4c", 0.148, 0.4964, 0.8026]], "relaxed_in": "r²SCAN+rVV10", "starting_structure": "a calculated one, made by putting other elements into a structure from the Materials Project or the Crystallography Open Database and relaxing it with the learned potential PET-OMat"}, "values": {"mean_charges_e": {"Rb": 0.84, "Nb": 2.42, "O": -1.04, "Br": -0.56}, "mean_basin_volumes_Å3": {"Rb": 26.6, "Nb": 11.3, "O": 15.2, "Br": 35.8}}, "ground_state": {"method": "r²SCAN+rVV10", "program": "our DFT code", "energy_above_hull_meV_per_atom": 2, "magnetic_order": "none"}, "run_times": {"this_property": ["Our DFT code, r²SCAN+rVV10 single point with Bader charges (7 atoms, 225 k-points): 56 s on 4 vCPUs (Intel Xeon)."]}}